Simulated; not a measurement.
{"formula": "Sc2Ni2Rh4C", "space_group": "I4/mmm", "property": "relaxed structure and formation energy", "method": {"name": "r²SCAN", "program": "dft", "known_error": "On magnetic metals in our tests, it missed measured formation enthalpies by 0.08 eV per atom and volumes by 2% on average. Its competing phases and elements may have used any of our builds. Put on one zero, their energies agreed within 0.13 meV per atom in nine of ten, but about one magnetic run in fifty ended in another state."}, "notes": ["A learned potential took the relaxation's first steps, and DFT finished it. No distortion of lower symmetry was looked for, except any that an order of spins or orbitals brings, so the crystal may be unstable against one.", "The hull is built from a list of measured and predicted phases of these elements, in the same method. Most of those were relaxed by a learned potential and then loosely by DFT, which in a few left the potential's cell as it was.", "In our tests the cohesive energies of 22 transition metals missed by 0.4 eV per atom on average, and a compound carries its elements' errors in proportion.", "The states at the Fermi level are averaged over about 0.1 eV.", "Our list of phases has no other structure of this formula, so none was compared.", "r²SCAN can give a metal moments that are too large, or that the real one lacks, and can choose the wrong order."], "structure": {"cell": {"a": 5.628, "c": 7.484}, "sites": [["Sc", "4d", 0, 0.5, 0.25], ["Ni", "4e", 0, 0, 0.2546], ["Rh", "8h", 0.255, 0.255, 0], ["C", "2a", 0, 0, 0]], "relaxed_in": "r²SCAN", "before_relaxation": {"source": "a guess, made by putting other elements into another crystal's structure, and relaxing or resizing it with learned potentials", "space_group": "I4/mmm", "cell": {"a": 5.628, "c": 7.518}, "sites": [["Sc", "4d", 0, 0.5, 0.25], ["Ni", "4e", 0, 0, 0.2544], ["Rh", "8h", 0.2549, 0.2549, 0], ["C", "2a", 0, 0, 0]]}}, "values": {"formation_energy_eV_per_atom": -0.627, "energy_above_hull_meV_per_atom": 0, "cohesive_energy_eV_per_atom": 5.82, "band_gap_eV": 0.0, "states_at_fermi_level_per_eV_per_atom": 0.52, "unenhanced_sommerfeld_coefficient_mJ_per_K2_per_mol_of_atoms": 1.23, "density_g_per_cm3": 8.84, "volume_Å3_per_atom": 13.17, "magnetic_order": "ferromagnetic", "kind_of_order_is_decided_in_this_method": true, "net_moment_μB_per_formula_unit": 1.27, "dimensions_of_bonding": 3, "is_polar": false, "nearest_neighbours_Å": {"Ni–C": 1.91, "Rh–C": 2.03, "Sc–Rh": 2.73}, "neighbours": {"Sc": "8 Rh at 2.73 Å and 4 Ni at 2.81 Å [cuboctahedron]", "Ni": "1 C at 1.91 Å, 8 Rh (4 at 2.68 and 4 at 2.78 Å) and 4 Sc at 2.81 Å", "Rh": "1 C at 2.03 Å, 4 Ni (2 at 2.68 and 2 at 2.78 Å), 4 Sc at 2.73 Å and 4 Rh (2 at 2.76 and 2 at 2.87 Å)", "C": "2 Ni at 1.91 Å and 4 Rh at 2.03 Å [CNi₂Rh₄ octahedron]"}, "shortest_distances_of_other_pairs_Å": {"Ni–Ni": 3.67, "Sc–Sc": 3.74}, "lowest_mixture_of_other_formulas": [{"formula": "Sc2Rh6C", "space_group": "Fm-3m", "share_of_atoms": 0.5, "formation_energy_eV_per_atom": -0.693, "structure_is_from": "Alexandria"}, {"formula": "ScRh", "space_group": "Pm-3m", "share_of_atoms": 0.222, "formation_energy_eV_per_atom": -1.075, "structure_is_from": "the Materials Project"}, {"formula": "Ni", "share_of_atoms": 0.222}, {"formula": "C", "share_of_atoms": 0.056}], "energy_above_that_mixture_meV_per_atom": -42}, "notes_on_the_results": {"notes": ["The formation energy is relative to hcp Sc (ferromagnetic in r²SCAN, unlike the real metal; the moments lower that metal by about 40 meV per Sc atom), ferromagnetic fcc Ni, fcc Rh and graphite.", "The relaxed crystal is itself among the listed phases, one built by analogy with a form of Sc₂Ni₂Rh₄B."]}, "run_times": {"relaxation_and_ground_state": ["The learned potential PET-OMat, first guess at the structure, which DFT may not use (9 atoms): 15 s on 4 vCPUs (AMD EPYC).", "r²SCAN single point, 11 runs (9 atoms): from 8 s (7×7×7 k-mesh, light settings) to 51 s (9×9×9 k-mesh, spin-polarised) on 4 vCPUs (AMD EPYC), summing to 3.7 min.", "r²SCAN single point, 6 runs (spin-polarised, light settings): from 15 s (9 atoms, 7×7×7 k-mesh) to 49 s (18 atoms, 256 k-points) on 16 vCPUs (AMD EPYC), summing to 3.2 min.", "r²SCAN relaxation, 2 runs (9 atoms, spin-polarised): 11 s (7×7×7 k-mesh, 5 steps) and 14 s (9×9×9 k-mesh, 4 steps) on 16 vCPUs (AMD EPYC).", "r²SCAN single point, 3 runs (18 atoms, 150 k-points, spin-polarised, light settings): 51 to 94 s each on 4 vCPUs (AMD EPYC), summing to 3.5 min.", "r²SCAN single point, 3 runs (18 atoms, spin-polarised, light settings): from 30 s (192 k-points) to 81 s (256 k-points) on 16 vCPUs (AMD EPYC), summing to 2.5 min.", "r²SCAN single point with band energies (9 atoms, 9×9×9 k-mesh, bands at 163 k-points, spin-polarised): 16 s on 16 vCPUs (AMD EPYC).", "Together these used 2.2 vCPU-hours."]}}